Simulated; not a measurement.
{"step": "Rh(CH2CHCHCH)* → Rh* + CH2CHCHCH*", "face": "Rh(100)", "about": "Part of a network of reactions for the thermal atomic layer deposition of Rh on itself. The slab was cut from the crystal at rev-vdW-DF2's lattice (a = 3.811 Å), and is 7.6 Å thick, with its lowest 60% of atoms held. In rev-vdW-DF2 its surface energy is 14% above that of the lowest face that was tried, (111). In rev-vdW-DF2's tests of this slab with Cl, CO and an adatom, a finer k-mesh than the energies' moved an energy of adsorption by up to 0.01 eV (0.6%), a wider cell (where the site was the same) by 0.007 eV (0.4%), and more held layers by 0.02 eV (1.1%), where the percentages are of those energies' mean size.", "method": "Plane-wave PAW DFT in our DFT code. rev-vdW-DF2 made the structures and vibrations, from starts that learned potentials proposed, and r²SCAN+rVV10, optB88-vdW and RPBE are single points on those structures. optB88-vdW is close kin to rev-vdW-DF2, so their agreement shows little, and RPBE has no dispersion, so it binds large fragments too weakly. A star marks what is adsorbed. Each fragment is alone in its cell on a clean face, where a film that grows is crowded and rough. Energies are electronic, with no zero-point energy unless they say so. The slab is Rh80, with its lowest 48 atoms held, in a cell of 1.16 nm² by 22.5 Å, with a dipole correction. Its k-mesh is 2×2 shifted for structures and 3×3 for energies, which are extrapolated from a Gaussian smearing of 0.2 eV. Each energy had a search for lower electronic states. rev-vdW-DF2's also tested for a magnet, and the other methods have spin only where it found one. Wavenumbers are with the slab held still, so by the reduced mass the stretch of a bond to one of its atoms is too low, by up to about half where that atom is much the lighter. Reactants and products are each at their lowest found, and apart, from runs that aren't among those timed here. Atoms count as bonded within 1.22 times the sum of their covalent radii plus 0.1 Å, and hollows of different stacking aren't told apart.", "search": "The learned potential PET-MAD began 32 scans, and refined the lowest, which it also tried at 24 other places. Another learned potential climbed from 32 copies of the lowest tops. DFT tried 2 of the lowest paths, and a lower one may exist. Moves between sites and conformers are taken to be faster than the step. One calculator jumped between all these structures, which is the likely cause of any warning on its trajectory's energy.", "known_errors": ["Against 15 barriers of small molecules on Ru, Rh, Ir and NiAl, derived from measurements (three are those of functionals that match molecular beams, one of them RPBE), the mean absolute error was 0.41 eV (46% of the mean size) in rev-vdW-DF2, 0.50 (55%) in r²SCAN+rVV10, 0.35 (39%) in optB88-vdW and 0.16 (18%) in RPBE. On average rev-vdW-DF2 put the 7 from the gas 0.56 eV (77%) too low, the 5 splittings on the surface 0.29 eV (31%) too low and the 3 recombinations 0.28 eV (22%) too high. In rev-vdW-DF2, 29 differences between them of over 0.2 eV (0.87 on average) were 58% off, and 86% had the right sign. So rev-vdW-DF2 missed our pass mark (0.2 eV and 25%, with differences under 50% off and 85% right in sign). RPBE met it. Trends between faces are barely tested. No measured case had a halogen, a precursor or a large ligand, or was on Mo or a silicide.", "In all 26 whole reactions that were checked against tabulated enthalpies (of metal halides, carbonyls and RuO₄), all four methods put the way from the gaseous precursor to the film too far uphill, by a mean 1.6 to 1.9 eV a molecule (47% to 57% of the mean size). Their spread doesn't show this error, and how it's shared among the steps is unknown.", "A random 162 steps were searched again on PET-MAD alone, about three times as hard and from another seed. In rev-vdW-DF2 its top was over 0.1 eV lower (about 14% of a typical barrier) in 24, and that much higher in 11. Only 10 of the lower ones were converged saddles that lead to the products, and those were at most 0.5 eV lower.", "As a test of the program alone, VASP made r²SCAN+rVV10 single points on the same structures for 1099 steps of smaller fragments without spin. Its barriers differed from our DFT code's by a mean 0.004 eV (0.6% of their mean size), and by at most 0.03."], "outcome": "The top is a saddle that was converged on DFT's forces, with a negative curvature along its mode. DFT relaxations from its two sides gave the structures before and after it. Those could stop at 0.05 eV/Å, so either may be a shelf and no true minimum.", "top_above_the_reactants_eV": {"rev-vdW-DF2": 0.3, "r²SCAN+rVV10": 0.28, "optB88-vdW": 0.3, "RPBE": 0.44, "range": "0.16 eV, 48% of their mean size (0.02 eV without RPBE)"}, "reaction_energy_eV": {"rev-vdW-DF2": -0.07, "r²SCAN+rVV10": -0.06, "optB88-vdW": -0.11, "RPBE": -0.01, "range": "0.10 eV, of values near zero (0.05 eV without RPBE)", "signs": "too near zero to tell"}, "rates": {"about": "By transition-state theory, at kT/h over the highest in free energy of the top and the two sides, with no tunnelling, diffusion or count of equivalent paths. Where two fragments meet, a constant is per site, and is to be multiplied by both coverages. The adsorbate's atoms vibrate harmonically on a rigid slab, with imaginary modes and those under 50 cm⁻¹ raised to that, which understates the entropy of what is loosely bound.", "°C": [200, 300, 400], "forward": {"rev-vdW-DF2_zero_point_change_to_the_top_eV": -0.01, "rev-vdW-DF2_prefactor_over_the_top_at_300_°C_per_s": "2.0e+12", "log10_rate_constant_per_s": {"rev-vdW-DF2": [9.1, 9.7, 10.1], "r²SCAN+rVV10": [9.3, 9.9, 10.2], "optB88-vdW": [9.2, 9.7, 10.1], "RPBE": [7.7, 8.5, 9.1], "range": [1.6, 1.4, 1.1], "range_without_RPBE": [0.2, 0.2, 0.1]}}, "backward": {"rev-vdW-DF2_zero_point_change_to_the_top_eV": -0.04, "rev-vdW-DF2_prefactor_over_the_top_at_300_°C_per_s": "3.3e+12", "log10_rate_constant_per_s": {"rev-vdW-DF2": [8.9, 9.6, 10.0], "r²SCAN+rVV10": [9.2, 9.8, 10.2], "optB88-vdW": [8.6, 9.3, 9.8], "RPBE": [8.1, 8.9, 9.5], "range": [1.1, 0.9, 0.7], "range_without_RPBE": [0.6, 0.5, 0.4]}}}, "in_rev-vdW-DF2": {"apart": {"Rh(CH2CHCHCH)*": "Rh to 4 Rh; C to 2 Rh; C to 1 Rh", "Rh*": "Rh to 4 Rh", "CH2CHCHCH*": "C to 2 Rh; C to 1 Rh (×3)"}, "along_the_path": {"before": {"eV_against_the_top_on_the_structures_mesh": -0.23, "parting_Rh1–C8_Å": 2.5, "bonded": "Rh to 4 Rh; C to 2 Rh; C to 1 Rh (×3)"}, "top": {"eV_against_the_top_on_the_structures_mesh": 0.0, "parting_Rh1–C8_Å": 3.21, "bonded": "Rh to 4 Rh; C to 2 Rh (×2); C to 1 Rh (×2)"}, "after": {"eV_against_the_top_on_the_structures_mesh": -0.01, "parting_Rh1–C8_Å": 3.42, "bonded": "Rh to 4 Rh; C to 2 Rh (×2); C to 1 Rh (×2)"}}, "at_the_top": {"bonds_to_the_slab_Å": {"Rh1–Rh(s)": [2.5, 2.51, 2.56, 2.6], "C2–Rh(s)": [2.01, 2.12], "C4–Rh(s)": [2.19], "C6–Rh(s)": [2.15], "C8–Rh(s)": [2.28, 2.32]}, "own_bonds_Å": {"C2–C4": 1.43, "C4–C6": 1.46, "C6–C8": 1.44}, "bader_charge_e": -0.37, "bader_charges_e": {"Rh1": -0.02, "C2": -0.23, "C4": -0.08, "C6": -0.07, "C8": -0.18}, "work_function_eV": {"clean": 5.37, "with_it": 4.62}, "d_band_centre_of_the_bonded_atoms_when_clean_eV": -1.69, "largest_move_of_a_slab_atom_Å": 0.2, "wavenumbers_cm-1": "119i 109 119 121 170 229 286 332 358 435 500 572 669 745 815 851 868 919 1029 1070 1138 1217 1311 1360 1375 2480 2946 2994 3020 3048", "structure_Å": "Rh1 0.00 0.00 1.73; C2 -1.61 -2.84 1.67; H3 -2.59 -2.75 2.18; C4 -0.76 -3.87 2.18; H5 -1.22 -4.59 2.86; C6 0.70 -3.95 2.12; H7 1.12 -4.82 2.65; C8 1.55 -2.81 1.94; H9 2.58 -2.89 2.31; H10 1.07 -1.83 2.25; Rh(s) -1.39 -1.51 0.19; Rh(s) -1.40 1.21 0.03; Rh(s) 1.40 -1.47 0.10; Rh(s) 1.37 1.23 0.04; Rh(s) -1.40 -4.26 0.12; Rh(s) 1.34 -4.19 0.09"}}, "run_times": ["a search for a fragment's poses with the learned potential PET-MAD (90 atoms): 766 s on 16 vCPUs (AMD EPYC).", "a search for a step's saddles with the learned potential PET-MAD (90 atoms): 2,436 s on 16 vCPUs (Intel Xeon).", "rev-vdW-DF2 search for a saddle and its ends in our DFT code, with the learned potential PET-MAD choosing the steps (90 atoms): 794 s on 16 vCPUs (Intel Xeon).", "rev-vdW-DF2 relaxation of a slab in our DFT code (80 atoms): 67 s on 16 vCPUs (Intel Xeon).", "rev-vdW-DF2 single point on a slab in our DFT code, with a search for lower electronic states, 3 runs (80 to 90 atoms): 26 to 1,134 s each on 16 vCPUs (AMD EPYC, Intel Xeon).", "r²SCAN+rVV10 single point on a slab in our DFT code, with a search for lower electronic states, 2 runs (80 to 90 atoms): 154 to 309 s each on 16 vCPUs (AMD EPYC, Intel Xeon).", "optB88-vdW single point on a slab in our DFT code, with a search for lower electronic states, 2 runs (80 to 90 atoms): 58 to 98 s each on 16 vCPUs (AMD EPYC, Intel Xeon).", "RPBE single point on a slab in our DFT code, with a search for lower electronic states, 2 runs (80 to 90 atoms): 41 to 118 s each on 16 vCPUs (Intel Xeon).", "searches for saddles and their ends with a learned potential, and not DFT (90 atoms): 23 s on one shared H100.", "rev-vdW-DF2 force constants of an adsorbate by finite differences in our DFT code, 2 runs (90 atoms): 524 to 630 s each on 16 vCPUs (AMD EPYC)."]}